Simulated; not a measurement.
{"formula": "La3Mo2O10", "space_group": "P1", "property": "electronic permittivity and Born charges", "method": {"name": "HSE06 perturbation theory, with the ions held, on the structure from r²SCAN+U (U = 2.7 eV on Mo), in its magnetic order", "program": "dft", "known_error": "In our tests of HSE06 on 15 magnetic insulators, beside four in which it gave no value or didn't finish, the electronic permittivity was typically 6% from the measured one, and no crystal's mean error was much over 10%, except in two compounds of Eu, whose values were 20 and 51% too high, but no tested crystal had a moment on a 4d or 5d metal."}, "notes": ["The indices and the reflectance, at normal incidence, hold well below the gap and above the vibrations, and the polarisability is by Clausius and Mossotti's relation. A single permittivity is a mean over directions, and the single index and the reflectance follow from the mean electronic permittivity. The principal indices are listed lowest first, and the birefringence is their spread.", "Tensors have x along a and y in the plane of a and b, and a Born tensor is that of the atom at its site's listed position, with a row for each direction of the field. An element's sites are numbered in the structure's order.", "The structure's stability wasn't tested in HSE06.", "The remaining notes are on the crystal's structure and ground state.", "The gap in r²SCAN+U may be too narrow, but a U on Mo or W can also open a gap in a crystal that is really a metal.", "r²SCAN+U can choose the wrong magnetic order, or give one to a crystal that really has none.", "A U can give moments to a compound with one d electron that really has none, as it does the metal SrVO₃, and VO₂, whose ions really pair."], "caution": "Some of these results are doubtful; see the notes after them.", "structure": {"cell": {"a": 5.535, "b": 6.473, "c": 7.043, "alpha": 83.47, "beta": 67.57, "gamma": 67.51}, "sites": [["La", "1a", 0, 0, 0], ["La", "1a", 0.241, 0.4242, 0.2129], ["La", "1a", 0.6198, 0.2162, 0.5927], ["Mo", "1a", 0.439, 0.853, 0.3789], ["Mo", "1a", 0.8017, 0.568, 0.8275], ["O", "1a", 0.106, 0.378, 0.8888], ["O", "1a", 0.1173, 0.0573, 0.3198], ["O", "1a", 0.3616, 0.951, 0.6387], ["O", "1a", 0.3872, 0.5741, 0.4346], ["O", "1a", 0.4366, 0.7033, 0.011], ["O", "1a", 0.5784, 0.1289, 0.2955], ["O", "1a", 0.6661, 0.2959, 0.901], ["O", "1a", 0.8083, 0.7141, 0.1943], ["O", "1a", 0.8521, 0.4982, 0.5742], ["O", "1a", 0.8555, 0.8284, 0.7761]], "relaxed_in": "r²SCAN+U (U = 2.7 eV on Mo)", "starting_structure": "a calculated one from the Alexandria database"}, "values": {"electronic_permittivity": 4.4, "refractive_index": 2.1, "principal_refractive_indices": [2.053, 2.081, 2.161], "birefringence": 0.109, "reflectance_below_the_gap": 0.126, "electronic_polarisability_Å3_per_formula_unit": 27.3, "electronic_permittivity_tensor": [[4.29, 0.1, -0.03], [0.1, 4.62, 0.11], [-0.03, 0.11, 4.31]], "born_charges_e": [{"site": "La1", "mean": 4.51, "tensor": [[4.25, -0.44, 0.32], [-0.55, 4.48, 0.05], [-0.77, -0.17, 4.8]]}, {"site": "La2", "mean": 4.42, "tensor": [[4.46, -0.47, 0.4], [-0.48, 4.37, -0.09], [-0.64, -0.12, 4.42]]}, {"site": "La3", "mean": 4.48, "tensor": [[4.64, 0.66, 0.04], [-0.02, 4.6, 0.39], [1.27, 0.47, 4.18]]}, {"site": "Mo1", "mean": 5.53, "tensor": [[5.28, 0.36, -0.35], [0.73, 5.92, 0.22], [-0.03, 0.15, 5.4]]}, {"site": "Mo2", "mean": 5.73, "tensor": [[5.14, 0.52, -0.61], [0.75, 6.6, 0.23], [-0.19, 0.3, 5.44]]}, {"site": "O1", "mean": -2.28, "tensor": [[-2.85, 1.06, -0.34], [1.0, -2.43, 0.32], [-0.27, 0.12, -1.56]]}, {"site": "O2", "mean": -2.53, "tensor": [[-3.2, 1.02, -0.31], [0.96, -2.5, 0.17], [-0.36, 0.27, -1.89]]}, {"site": "O3", "mean": -2.39, "tensor": [[-1.82, -0.62, -0.38], [-0.62, -1.6, -0.6], [-0.5, -0.64, -3.76]]}, {"site": "O4", "mean": -2.58, "tensor": [[-2.18, -1.34, -0.07], [-1.06, -3.9, 0.4], [-0.21, 0.54, -1.67]]}, {"site": "O5", "mean": -2.43, "tensor": [[-2.59, 0.79, 1.01], [0.78, -2.16, -0.65], [1.27, -0.54, -2.53]]}, {"site": "O6", "mean": -2.75, "tensor": [[-2.5, -0.2, -0.14], [-0.1, -3.12, 0.04], [0.07, 0.01, -2.64]]}, {"site": "O7", "mean": -2.69, "tensor": [[-2.39, -0.39, -0.13], [-0.24, -3.17, 0.19], [-0.01, 0.15, -2.52]]}, {"site": "O8", "mean": -2.6, "tensor": [[-2.95, 0.86, 0.91], [0.63, -2.12, -0.45], [1.15, -0.44, -2.74]]}, {"site": "O9", "mean": -2.08, "tensor": [[-1.43, -0.37, -0.34], [-0.57, -1.3, -0.49], [-0.65, -0.58, -3.51]]}, {"site": "O10", "mean": -2.32, "tensor": [[-1.86, -1.44, -0.02], [-1.21, -3.68, 0.27], [-0.11, 0.48, -1.42]]}]}, "ground_state": {"method": "r²SCAN+U", "program": "dft", "energy_above_hull_meV_per_atom": 47, "magnetic_order": "ferromagnetic", "kind_of_order_is_decided_in_this_method": false}, "notes_on_the_results": {"notes": ["Where the gap without exact exchange is narrow or closed, as it is here, HSE06's electronic permittivity can be far off.", "The remaining notes are on the crystal's structure and ground state.", "Learned potentials relaxed some other structures of this formula and put them higher, and DFT didn't calculate them, so one may still be lower.", "The magnetic order is undecided, since the lowest states are too close to rank with confidence.", "The gap depends on the order: in r²SCAN+U and on the same k-points, another state, with opposed spins and no net moment, has a gap that is 0.07 eV wider."]}, "run_times": {"this_property": ["HSE06 single point (15 atoms, 48 k-points, spin-polarised): 6.4 min on 16 vCPUs (AMD EPYC).", "HSE06 DFPT permittivity and Born charges with their ground state (15 atoms, 48 k-points, 144-point k-mesh for the field's response in a reduced basis, 12-point k-mesh for the exact exchange in that response, spin-polarised): 70 min on 32 vCPUs (AMD EPYC).", "Together these used 39 vCPU-hours."]}}